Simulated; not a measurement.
{"formula": "PdGa", "space_group": "P2_13", "property": "Seebeck coefficient against doping and temperature", "of": {"carriers": "electrons"}, "method": {"name": "Boltzmann equation at a constant relaxation time, on HSE06's bands with spin–orbit coupling, as our own script fitted them to its levels and r²SCAN's", "program": "The DFT code and BoltzTraP2 26.3.1", "known_error": "In our tests on five undoped semimetals at 300 K, it had the wrong sign in two, and missed the measured coefficients by 8 to 79 μV/K, while it gave another, Fe₂VAl, a false gap of about 1 eV. In later tests with the DFT code on ScAs and WSi₂, whose bands overlap by over 1 eV, it had the right signs, and missed their small coefficients by up to 7 μV/K. Our only test on a doped crystal whose bands overlap by over 0.1 eV in r²SCAN was Cu₃SbSe₄, which is really a semiconductor, and there it missed measured coefficients by up to 370 μV/K."}, "notes": ["Each mass is that of one parabolic band with as many electrons and the same conductivity or Seebeck coefficient. Those are of the electrons alone, and count the undoped crystal's own among them.", "While one sign of carrier conducts, the coefficient depends on how the relaxation time changes with energy, and not on its length. The second set of values has scattering in proportion to the density of states, which in doped crystals missed measurements by more, nearly always falling short, and sometimes had the wrong sign. Among undoped semimetals it had the measured sign in CoSi, NbP, NbAs, TaAs and ScAs, but on r²SCAN's bands not in Fe₂VAl.", "Doping only moves the Fermi level in the static crystal's bands, which is crude at 10²¹ per cm³. Phonon drag and polarons are left out, and whether the crystal can be so doped or so heated isn't calculated."], "caution": "Some of these results are doubtful; see the notes after them.", "values": {"net_doping_per_cm3": [1e+18, 1e+19, 1e+20, 1e+21], "seebeck_coefficient_microvolt_per_K": {"300 K": [8, 8, 8, 8], "600 K": [16, 16, 16, 15], "900 K": [23, 23, 22, 21]}, "seebeck_coefficient_with_scattering_by_density_of_states_microvolt_per_K": {"300 K": [-8, -8, -8, -4], "600 K": [-12, -12, -12, -10], "900 K": [-15, -15, -16, -17]}, "conductivity_over_relaxation_time_1e18_per_ohm_m_s": {"300 K": [500, 500, 490, 460], "600 K": [500, 500, 490, 460], "900 K": [500, 500, 490, 460]}, "undoped_seebeck_coefficient_microvolt_per_K": {"300 K": 8, "600 K": 16, "900 K": 23}, "undoped_seebeck_coefficient_with_scattering_by_density_of_states_microvolt_per_K": {"300 K": -8, "600 K": -12, "900 K": -15}, "undoped_conductivity_over_relaxation_time_1e18_per_ohm_m_s": {"300 K": 500, "600 K": 500, "900 K": 500}, "undoped_carriers_of_each_sign_per_cm3": {"300 K": 2.4e+21, "600 K": 2.5e+21, "900 K": 2.5e+21}, "fermi_level_above_the_conduction_band_bottom_eV": {"300 K": [1.19, 1.19, 1.19, 1.26], "600 K": [1.19, 1.2, 1.2, 1.27], "900 K": [1.2, 1.2, 1.21, 1.27]}, "conductivity_mass_in_electron_masses": {"300 K": [0.34, 0.34, 0.34, 0.34], "600 K": [0.34, 0.34, 0.34, 0.34], "900 K": [0.34, 0.34, 0.34, 0.35]}, "seebeck_mass_in_electron_masses": {"300 K": [0.72, 0.72, 0.74, 0.62], "600 K": [0.7, 0.7, 0.7, 0.71], "900 K": [0.71, 0.71, 0.71, 0.72]}, "overlap_of_these_bands_eV": 1.81}, "structure": {"cell": {"a": 4.905}, "sites": [["Pd", "4a", 0.3581, 0.3581, 0.3581], ["Ga", "4a", 0.6571, 0.6571, 0.6571]], "relaxed_in": "r²SCAN", "starting_structure": "a measured one from the Crystallography Open Database"}, "ground_state": {"method": "r²SCAN", "program": "dft", "energy_above_hull_meV_per_atom": 0, "magnetic_order": "none"}, "notes_on_the_results": {"notes": ["The bands are r²SCAN's, corrected by a fit to HSE06's own levels at 48 k-points. Near the edges the fit misses a point that is left out of it by about 10 meV, on average.", "The bands have an overlap of 1.81 eV, against an overlap of 1.54 eV in r²SCAN with spin–orbit coupling. A narrow gap or an overlap can change much with the method, and these results with it. HSE06 was made self-consistent on a thin k-mesh, which can widen a narrow gap by about 0.05 eV.", "Within 0.3 eV of their bottom, the conduction bands have minima at R (one valley, shared by 2 bands). Valleys with a barrier of under 15 meV between them count as one.", "BoltzTraP2 interpolated the bands from 707 k-points that symmetry leaves distinct, and misses further points in and around the overlap by about 7 meV.", "If the real crystal has a gap, even HSE06 may leave it too narrow or closed, since the structure was relaxed without one, which can move the bonds that set it.", "The undoped crystal's own electrons and holes change the coefficient by 10 μV/K or more up to 10²¹ per cm³ at 300 K, up to 10²¹ at 600 K and up to 10²¹ at 900 K, and the second set's often at heavier doping and lower temperature too. Those values, of which some even have their sign reversed, hang on the overlap, and on giving electrons and holes the same relaxation time.", "The undoped values hang on the overlap, and the coefficient above all on the assumption that electrons and holes have the same relaxation time. At 300, 600 and 900 K the two sets disagree even in its sign, so the bands alone don't settle it.", "No doping that was calculated gives the coefficient the carriers' own sign, so they have no power factor.", "The remaining notes are on the crystal's structure and ground state.", "Learned potentials relaxed some other structures of this formula and put them higher, and DFT didn't calculate them, so one may still be lower."]}, "run_times": {"this_property": ["r²SCAN+SOC single point with band energies, 12 runs (8 atoms, 432 k-points): from 15 s (bands at 6 k-points) to 35 s (bands at 98 k-points) on 16 vCPUs (AMD EPYC), summing to 5.3 min.", "Gaussian-process model of a hybrid's correction to the bands, 4 runs: 2 s each on 4 vCPUs (AMD EPYC), summing to 8 s.", "HSE06+SOC single point with band energies, 3 runs (8 atoms, 32 k-points, light settings): from 4.9 min (bands at 12 k-points) to 6.0 min (bands at 18 k-points) on 16 vCPUs (AMD EPYC), summing to 16 min.", "BoltzTraP2, band interpolation and Boltzmann transport (8 atoms, 18 bands, 707 irreducible k-points): 34 s on 4 vCPUs (AMD EPYC).", "BoltzTraP2, band interpolation and search for valleys (8 atoms, 18 bands, 707 irreducible k-points): 27 s on 4 vCPUs (AMD EPYC).", "Together these used 5.7 vCPU-hours."]}}